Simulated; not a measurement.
{"material": "amorphous SiO₂/largely crystalline HfO₂ with an oxide layer of Y, at 10.9×10¹⁴ cations/cm²", "family": "thinner and thicker dipole layers between amorphous silica and largely crystalline hafnia", "design": {"dopant": "Y", "codopant": null, "share": 50, "cations": 12}, "added_cations_1e14_per_cm2": {"Y": 10.88}, "method": "Learned potentials made this structure. NEP89 quenched the two films, and PET-MAD relaxed them, and then, with every mass set to 25 u, melted the middle of the stack at 5000 K, held it at 3200 K for 4.5 ps, cooled it to 1400 K in 9 ps and then to 100 K, and relaxed it. r²SCAN at 500 eV (PAW, Γ point, dipole correction) then relaxed it for up to 12 steps, towards 0.12 eV/Å. Atoms tagged 0 stayed where the potentials put them, and those tagged 2 moved as one body. The undoped stacks' and crystalline oxides' values were calculated beforehand in the DFT code, with the same PAW files. A threshold shift is the vacuum step of a blank, which is the same stack with a layer of HfO₂, less this stack's. The blank's layer has as many cations as this one. What HSE06 adds to the blank is taken from a blank with eight. No cell was tested for whether bonds still join the silica to the hafnia.", "check_against_measurements": "At this dose the method failed its check. With La, Al and Y, mean shifts from the blank were 0.37 V off, where predicting no shift gives 0.29, though the three came out in the measured order. From the stack with no layer, which wasn't the check's zero, they were 0.20 V off. The measured values were interpolated or scaled from other doses, and the other elements and quantities are unchecked at this one. Measured with Y alone, in other stacks: −0.14 V for 0.1 nm of its oxide, and −0.22 V for 0.7 nm (Zheng et al., IEEE Transactions on Electron Devices, 2022).", "limits": "There is no silicon channel, gate metal or fixed charge, and the layer was put at the interface by hand. The potentials have no explicit long-range electrostatics. PET-MAD's energies favour large dipoles more than r²SCAN's do, so it probably exaggerates differences between layers. The slab's free faces can set its gap. The melt's height is fixed by an assumed volume for each oxide, which the added thickness mostly repeats.", "note": "This is one small glass. Its step scatters from glass to glass by 0.6 to 1.2 V, depending on the layer, so only the mean of many is a prediction. A state's shares are as the DFT code divides it among the atoms, and another division would give other shares.", "zero_of_the_shifts": "The blank only adds HfO₂ to HfO₂, which should shift nothing, yet its vacuum step lies 0.41 ± 0.05 V from that of the stack with no layer, for an unknown cause. So the zero of these shifts is unsure by about that much, and those from the blank were mostly more negative than the measured ones.", "threshold_shift_of_all_cells_V": {"mean": -0.667, "standard_error": 0.079, "cells": 128, "mean_from_the_stack_with_no_layer": -0.257}, "r2SCAN": {"vacuum_step_hafnia_less_silica_eV": -0.435, "slab_gap_eV": 3.79, "highest_filled_state_shares": {"O": 0.95, "Si": 0.0, "Hf": 0.03, "Y": 0.02}, "lowest_empty_state_shares": {"O": 0.46, "Si": 0.0, "Hf": 0.53, "Y": 0.0}, "threshold_shift_V": -1.173, "largest_force_left_eV_per_angstrom": 0.183, "dopants": {"Y": {"effective_coordination_number": 5.04, "oxygen_bond_angstrom": 2.253, "share_of_its_oxygens_on_Si": 0.64, "share_of_its_oxygens_on_Hf": 0.43}}, "Si_O_Si_bridges": 35, "oxygens_on_one_Si": 26, "O_O_bonds": 0}, "structure_from_the_learned_potentials": {"cell_angstrom": [10.5, 10.5, 31.0], "elements": "O Si O O O O Si O O O Si O O O Si O O Si O Si O Si O O O Si O Si Si O Si Si O O O O Si O O O O O Si O O O O O Si Si Si Si O O O O O O O O Si O O Si Si Si O O Si O Si O Hf O O O Hf Hf Hf O O O Hf Hf O O O Hf Hf O O Hf O O O O Hf O O Hf Hf Hf O O O O O O Hf O Hf O O O O O Hf O Hf Hf O Hf O Hf O O O O O O Hf O Hf O O O O O Hf Hf O O O O Y Y O Y O O Y O O O O O O Y Y O O O O Y Y Y O O O O Y O Y Y", "tags": "101011110110010110111010100010111101110000100001001010100100000101101100222222211122122112121111122112221122211121212121212121212211221212111211111111111111111111111111111111", "positions_angstrom": [[6.386, 3.904, 12.753], [9.276, 6.598, 8.964], [0.395, 9.613, 11.907], [2.996, 5.014, 5.247], [6.787, 1.658, 11.48], [8.783, 6.47, 10.484], [2.098, 8.093, 15.32], [8.884, 2.998, 15.49], [1.563, 6.036, 6.978], [0.11, 6.727, 12.592], [9.353, 9.918, 12.12], [9.256, 2.443, 7.531], [2.486, 1.594, 8.971], [8.574, 10.405, 10.738], [8.118, 1.306, 7.42], [8.478, 8.71, 12.808], [4.272, 2.49, 11.887], [5.619, 5.34, 8.518], [5.682, 9.54, 11.096], [4.258, 9.197, 10.52], [4.767, 5.733, 17.803], [3.418, 9.474, 7.501], [3.128, 9.774, 11.559], [8.483, 7.932, 8.445], [9.668, 9.51, 22.16], [4.455, 5.193, 5.95], [5.246, 6.572, 5.587], [1.819, 4.564, 6.314], [6.945, 8.928, 16.369], [4.248, 5.209, 7.607], [1.593, 0.439, 16.278], [0.025, 3.222, 10.387], [9.06, 2.509, 10.31], [0.878, 2.375, 11.482], [0.328, 7.123, 8.91], [5.697, 6.435, 12.199], [9.595, 4.469, 15.662], [3.08, 5.687, 11.951], [0.644, 3.569, 8.818], [4.739, 2.2, 7.664], [10.146, 8.079, 6.536], [4.772, 8.794, 6.925], [9.46, 5.871, 11.824], [6.522, 4.073, 7.998], [7.016, 1.912, 6.386], [3.622, 9.763, 9.103], [6.17, 6.789, 8.045], [8.498, 8.876, 15.996], [5.922, 2.996, 6.908], [5.887, 7.631, 6.672], [7.922, 1.346, 10.34], [8.675, 8.676, 7.02], [1.436, 9.56, 15.381], [8.685, 10.321, 7.068], [8.756, 5.824, 15.726], [0.257, 4.085, 6.211], [2.465, 3.141, 6.835], [10.231, 4.566, 11.268], [2.119, 8.528, 7.354], [7.323, 1.287, 8.835], [10.026, 3.853, 7.664], [3.101, 0.407, 6.768], [5.366, 3.873, 5.648], [6.61, 5.451, 13.131], [0.922, 7.451, 7.417], [5.726, 2.448, 12.518], [8.231, 5.731, 12.901], [9.201, 5.213, 8.065], [4.437, 6.151, 11.211], [5.138, 5.247, 10.047], [3.167, 1.871, 7.516], [7.318, 8.254, 6.182], [9.775, 2.456, 24.224], [8.42, 9.46, 25.684], [3.17, 5.956, 25.694], [8.42, 5.955, 25.686], [9.788, 5.955, 24.217], [7.118, 4.203, 25.323], [9.788, 9.457, 24.215], [7.701, 2.08, 18.213], [0.918, 6.978, 15.483], [6.965, 8.975, 21.419], [1.873, 7.706, 25.324], [7.125, 7.706, 25.315], [1.744, 5.037, 21.369], [8.362, 0.72, 23.734], [5.97, 2.458, 25.752], [3.565, 0.707, 21.362], [0.66, 3.087, 20.523], [3.112, 4.198, 23.743], [2.612, 7.706, 13.802], [1.865, 0.708, 25.331], [9.729, 4.467, 20.001], [4.443, 9.501, 22.133], [1.349, 2.967, 18.72], [0.143, 4.398, 14.351], [6.636, 9.958, 19.637], [0.718, 2.456, 25.753], [5.641, 4.204, 23.939], [6.081, 2.54, 19.246], [8.366, 4.584, 21.477], [4.536, 5.956, 24.221], [0.392, 4.204, 23.941], [5.98, 5.961, 25.744], [6.982, 4.185, 20.031], [9.459, 2.686, 22.028], [3.124, 7.708, 23.74], [5.64, 0.71, 23.939], [4.523, 2.457, 24.231], [4.644, 2.406, 22.136], [8.859, 0.744, 21.48], [4.53, 5.838, 22.144], [5.981, 9.455, 25.745], [7.143, 1.197, 20.683], [5.65, 7.708, 23.927], [5.091, 2.674, 17.47], [7.118, 0.709, 25.323], [4.262, 3.746, 19.75], [4.535, 9.458, 24.223], [4.827, 6.368, 15.957], [3.161, 2.459, 25.712], [1.646, 6.963, 21.835], [8.362, 4.197, 23.735], [3.6, 4.051, 21.568], [0.728, 5.96, 25.748], [4.922, 0.678, 19.772], [3.169, 9.459, 25.695], [7.098, 6.408, 21.332], [0.392, 0.71, 23.94], [3.11, 0.72, 23.745], [8.718, 7.836, 21.22], [8.636, 7.048, 19.286], [1.867, 4.203, 25.33], [8.412, 2.458, 25.703], [2.116, 10.241, 20.358], [0.402, 7.707, 23.931], [2.141, 5.773, 18.567], [8.375, 7.708, 23.73], [0.472, 9.739, 19.402], [5.258, 7.698, 21.557], [10.225, 1.29, 20.039], [0.728, 9.453, 25.747], [1.138, 8.284, 18.217], [9.636, 6.082, 22.128], [3.17, 3.977, 17.826], [6.689, 6.211, 18.924], [6.49, 10.015, 17.54], [10.166, 2.25, 13.84], [3.196, 7.539, 20.831], [6.392, 7.478, 16.866], [9.367, 7.513, 14.613], [2.254, 2.377, 21.479], [0.838, 1.628, 15.469], [5.78, 1.507, 13.863], [8.93, 0.642, 13.136], [10.357, 4.38, 17.092], [3.392, 5.004, 15.519], [3.191, 7.589, 18.622], [1.998, 5.464, 13.953], [3.909, 7.572, 10.521], [3.166, 0.724, 16.447], [0.655, 0.351, 17.635], [6.088, 9.506, 15.069], [2.731, 1.365, 10.967], [9.801, 2.246, 17.654], [1.819, 8.001, 11.783], [0.374, 7.82, 20.629], [8.782, 9.699, 19.789], [6.174, 5.791, 14.616], [3.414, 7.869, 16.277], [5.248, 1.012, 16.128], [5.477, 8.051, 19.55], [0.053, 6.217, 18.411], [6.672, 10.079, 12.984]]}, "structure_after_r2SCAN": {"cell_angstrom": [10.5, 10.5, 31.0], "elements": "O Si O O O O Si O O O Si O O O Si O O Si O Si O Si O O O Si O Si Si O Si Si O O O O Si O O O O O Si O O O O O Si Si Si Si O O O O O O O O Si O O Si Si Si O O Si O Si O Hf O O O Hf Hf Hf O O O Hf Hf O O O Hf Hf O O Hf O O O O Hf O O Hf Hf Hf O O O O O O Hf O Hf O O O O O Hf O Hf Hf O Hf O Hf O O O O O O Hf O Hf O O O O O Hf Hf O O O O Y Y O Y O O Y O O O O O O Y Y O O O O Y Y Y O O O O Y O Y Y", "tags": "101011110110010110111010100010111101110000100001001010100100000101101100222222211122122112121111122112221122211121212121212121212211221212111211111111111111111111111111111111", "positions_angstrom": [[6.524, 3.85, 12.391], [9.276, 6.598, 8.964], [0.624, 9.708, 11.666], [2.996, 5.014, 5.247], [6.86, 1.534, 11.379], [8.769, 6.444, 10.463], [2.292, 8.128, 15.179], [9.134, 2.998, 15.47], [1.563, 6.036, 6.978], [0.21, 6.776, 12.447], [9.569, 9.938, 11.949], [9.256, 2.443, 7.531], [2.486, 1.594, 8.971], [8.768, 10.414, 10.569], [8.118, 1.306, 7.42], [8.726, 8.699, 12.602], [4.332, 2.376, 11.761], [5.619, 5.34, 8.518], [5.909, 9.448, 10.837], [4.419, 9.163, 10.445], [5.11, 5.828, 17.488], [3.418, 9.474, 7.501], [3.394, 9.709, 11.59], [8.483, 7.932, 8.445], [10.197, 9.617, 21.721], [4.455, 5.193, 5.95], [5.246, 6.572, 5.587], [1.819, 4.564, 6.314], [7.15, 8.959, 15.976], [4.248, 5.209, 7.607], [1.876, 0.561, 15.844], [0.068, 3.226, 10.362], [9.086, 2.555, 10.298], [0.917, 2.377, 11.442], [0.328, 7.123, 8.91], [5.744, 6.394, 12.252], [9.816, 4.485, 15.549], [3.142, 5.66, 11.843], [0.644, 3.569, 8.818], [4.739, 2.2, 7.664], [10.146, 8.079, 6.536], [4.772, 8.794, 6.925], [9.55, 5.882, 11.759], [6.522, 4.073, 7.998], [7.016, 1.912, 6.386], [3.622, 9.763, 9.103], [6.17, 6.789, 8.045], [8.712, 9.003, 15.622], [5.922, 2.996, 6.908], [5.887, 7.631, 6.672], [8.027, 1.328, 10.278], [8.675, 8.676, 7.02], [1.691, 9.612, 15.071], [8.685, 10.321, 7.068], [8.997, 5.851, 15.794], [0.257, 4.085, 6.211], [2.465, 3.141, 6.835], [10.32, 4.589, 11.203], [2.119, 8.528, 7.354], [7.323, 1.287, 8.835], [10.026, 3.853, 7.664], [3.101, 0.407, 6.768], [5.366, 3.873, 5.648], [6.739, 5.317, 13.008], [0.922, 7.451, 7.417], [5.804, 2.39, 12.352], [8.342, 5.718, 12.852], [9.201, 5.213, 8.065], [4.526, 6.136, 11.192], [5.226, 5.216, 10.055], [3.167, 1.871, 7.516], [7.318, 8.254, 6.182], [10.321, 2.584, 23.792], [8.966, 9.588, 25.252], [3.715, 6.084, 25.262], [8.966, 6.083, 25.254], [10.334, 6.083, 23.785], [7.664, 4.331, 24.891], [10.333, 9.585, 23.783], [7.894, 1.658, 18.037], [1.087, 7.027, 15.454], [7.467, 9.094, 20.924], [2.419, 7.833, 24.892], [7.671, 7.834, 24.883], [2.218, 5.15, 20.961], [8.907, 0.848, 23.302], [6.516, 2.586, 25.32], [4.03, 0.829, 20.999], [1.169, 3.246, 20.218], [3.657, 4.326, 23.311], [2.665, 7.631, 13.642], [2.411, 0.836, 24.899], [10.165, 4.51, 19.572], [4.953, 9.63, 21.706], [1.829, 3.029, 18.434], [0.156, 4.509, 14.114], [7.207, 10.225, 19.167], [1.263, 2.584, 25.321], [6.186, 4.332, 23.507], [6.36, 2.647, 18.989], [8.847, 4.721, 21.037], [5.081, 6.084, 23.789], [0.938, 4.331, 23.509], [6.526, 6.089, 25.312], [7.497, 4.254, 19.53], [9.994, 2.804, 21.649], [3.67, 7.836, 23.308], [6.185, 0.838, 23.507], [5.069, 2.585, 23.798], [5.18, 2.551, 21.675], [9.336, 0.874, 21.139], [5.084, 5.956, 21.7], [6.527, 9.582, 25.313], [7.584, 1.323, 20.486], [6.196, 7.836, 23.495], [5.478, 2.798, 17.164], [7.664, 0.837, 24.89], [4.681, 3.908, 19.376], [5.081, 9.586, 23.791], [5.081, 6.366, 15.658], [3.707, 2.587, 25.28], [2.025, 7.089, 21.379], [8.908, 4.325, 23.303], [4.078, 4.21, 21.206], [1.274, 6.088, 25.316], [5.364, 0.807, 19.402], [3.715, 9.587, 25.263], [7.647, 6.491, 20.877], [0.937, 0.838, 23.508], [3.656, 0.848, 23.312], [9.204, 7.972, 20.736], [9.093, 7.205, 18.803], [2.413, 4.331, 24.898], [8.958, 2.586, 25.271], [2.594, 10.403, 19.938], [0.948, 7.835, 23.499], [2.515, 5.949, 18.191], [8.921, 7.836, 23.298], [0.947, 9.926, 18.976], [5.752, 7.84, 21.101], [10.678, 1.437, 19.666], [1.273, 9.581, 25.314], [1.661, 8.547, 17.732], [10.196, 6.218, 21.666], [3.504, 4.077, 17.499], [7.165, 6.305, 18.452], [6.672, 9.99, 17.145], [10.257, 2.304, 13.632], [3.631, 7.66, 20.476], [6.72, 7.46, 16.401], [9.534, 7.469, 14.457], [2.747, 2.506, 21.174], [1.342, 1.67, 14.786], [5.953, 1.519, 13.714], [9.094, 0.643, 12.952], [10.802, 4.385, 16.822], [3.584, 5.029, 15.293], [3.658, 7.73, 18.295], [2.114, 5.43, 13.828], [4.042, 7.539, 10.446], [3.428, 0.787, 16.185], [0.862, 0.588, 17.153], [6.24, 9.448, 14.703], [2.706, 1.224, 10.975], [10.029, 2.355, 17.616], [1.958, 7.993, 11.656], [0.842, 7.975, 20.1], [9.285, 9.853, 19.352], [6.4, 5.381, 14.546], [3.716, 7.912, 15.953], [5.507, 1.074, 15.909], [5.94, 8.106, 19.118], [0.488, 6.445, 17.844], [6.862, 10.046, 12.735]]}, "run_times": ["melt and quench of 2 cells with the learned potential PET-MAD, 64 runs (174 atoms): 2,222 to 5,512 s each on 4 vCPUs (AMD EPYC, Intel Xeon).", "r²SCAN relaxation, 128 runs (174 atoms): 111 to 937 s each on 16 vCPUs (AMD EPYC, Intel Xeon).", "HSE06 single point, 4 runs (174 atoms): 446 to 554 s each on 16 vCPUs (AMD EPYC)."]}